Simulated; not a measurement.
{"formula": "Ta2MoO6", "space_group": "P4_2/mnm", "property": "refractive index and optical absorption", "method": {"name": "r²SCAN+U by independent particles, moved to HSE06's gap, without excitons, local fields, phonons or spin–orbit coupling", "program": "dft", "known_error": "We have no test on magnets, and in our tests on 54 other crystals with direct gaps over 1.2 eV, it missed the refractive index measured below the gap by 3% on average."}, "notes": ["In a magnet one shift for all transitions is crude, and those within an ion's own shell, which colour many such crystals, are missing.", "Spin–orbit coupling, which is left out, may change the gap and this spectrum.", "The onsets share the error of HSE06's gap. In our one test on a magnet of a 4d or 5d metal HSE06's gap was about 2 eV wider than the measured one, and in 44 magnetic insulators of 3d metals it missed by 0.7 eV on average.", "Coordinates of k are in the reciprocal axes of the conventional cell.", "The remaining notes are on the crystal's structure and ground state.", "The gap in r²SCAN+U may be too narrow, but a U on Mo or W can also open a gap in a crystal that is really a metal.", "r²SCAN+U can choose the wrong magnetic order, or give one to a crystal that really has none."], "caution": "Some of these results are doubtful; see the notes after them.", "values": {"refractive_index_at_long_wavelengths": 2.61, "electronic_permittivity": 6.94, "refractive_index_at_589_nm": 2.91, "refractive_index_at_589_nm_by_polarisation": {"across c": 2.54, "along c": 3.65}, "birefringence_at_long_wavelengths": 0.783, "birefringence_at_589_nm": 1.109, "abbe_number": null, "onset_of_direct_absorption_at_1_per_μm_eV": 1.66, "onset_above_band_gap_eV": 0.48, "onset_of_direct_absorption_at_10_per_μm_eV": 2.06, "direct_absorption_at_589_nm_per_μm": 10, "efficiency_of_an_ideal_solar_cell_0.5_μm_thick_by_direct_absorption_percent": 20.3}, "structure": {"cell": {"a": 4.923, "c": 8.869}, "sites": [["Ta", "4e", 0, 0, 0.3238], ["Mo", "2a", 0, 0, 0], ["O", "4f", 0.3149, 0.3149, 0], ["O", "8j", 0.2848, 0.2848, 0.3221]], "relaxed_in": "r²SCAN+U (U = 2.7 eV on Mo)", "starting_structure": "a guess, made by putting other elements into another crystal's structure, and relaxing or resizing it with learned potentials"}, "ground_state": {"method": "r²SCAN+U", "program": "dft", "energy_above_hull_meV_per_atom": 80, "magnetic_order": "antiferromagnetic"}, "notes_on_the_results": {"notes": ["Every transition is moved up by 0.25 eV, which makes the least direct gap 1.25 eV, as in HSE06. The band gap in HSE06 is 1.18 eV, and without phonons nothing is absorbed between the two.", "The transition across r²SCAN+U's least direct gap, at a point near k = (0.22, 0.22, 0), is forbidden or nearly so: its Kane energy 2|p|²/m is under 0.01 eV. The first transition at that point whose mean Kane energy is 1 eV or more lies 2.83 eV higher.", "Direct absorption that is under 1 per μm, but can still matter in a thick piece, begins at the least direct gap of 1.25 eV.", "Some polarisation reaches 1 per μm at 1.59 eV, and at 2.40 eV all of them do, a spread of 0.82 eV. By axis, it is first reached at 2.40 eV across c and 1.59 eV along c.", "Up to 8 eV, the mean ε₂, smoothed by 0.1 eV, has 5 peaks, of which the lowest in energy and the most prominent are 4.0 at 2.3 eV, 5.5 at 2.8 eV, 5.7 at 5.5 eV and 5.5 at 7.2 eV.", "Light of 589 nm lies above the direct gap, so the index there is the real part of a complex one, which we haven't tested and which can change fast with the wavelength. The mean index doesn't rise from 656 nm to 486, where it is 3.04 and 2.79, so it has no Abbe number.", "The mean indices, the absorption, its onsets and the efficiency are from n and k averaged over the three principal polarisations, whose permittivities are the eigenvalues of the complex tensor. The electronic permittivity is the mean of those eigenvalues in the static limit, and so needn't be the mean index squared. At 589 nm the three polarisations have indices of 2.54, 2.54 and 3.65, and coefficients 4πk/λ of 0.21, 0.21 and 30 per μm. Where the polarisations differ much, a real film or powder can be far from their mean, depending on its grains' size and orientation.", "Sunlight (AM1.5G) offers 40.8 mA/cm² above the band gap of 1.18 eV, of which a film 500 nm thick on a mirror, with no reflection at its front, absorbs 25.1 by direct transitions. With only the radiative loss of a perfect absorber with that gap, a film's efficiency would be 20.3%.", "HSE06 can hold up moments and open a false gap in a compound of a 4d or 5d metal that is really a metal, as many ruthenates and molybdates are.", "The remaining notes are on the crystal's structure and ground state.", "The lowest calculated mixture of competing phases rests on the fitted energy of Mo, with which that metal's compounds are usually off by 0.1 eV for each of its atoms, and seldom by over 0.3. Alloys and other metal-rich compounds of Mo are left out in r²SCAN+U, and one of them might lower the mixture."]}, "run_times": {"this_property": ["HSE06 single point with band energies (18 atoms, 75 k-points, bands at 7 k-points, spin-polarised): 56 s on 16 vCPUs (AMD EPYC).", "PBEsol+U single point (18 atoms, 18 k-points, spin-polarised): 8 s on 4 vCPUs (AMD EPYC).", "HSE06 single point (18 atoms, 75 k-points, spin-polarised): 47 s on 16 vCPUs (AMD EPYC).", "r²SCAN+U single point with independent-particle optics (18 atoms, 192 k-points, 48-point k-mesh for the optics, 156 bands, k·p interpolation between the k-points, spin-polarised): 40 s on 16 vCPUs (AMD EPYC).", "r²SCAN+U single point with independent-particle optics (18 atoms, 192 k-points, 1 k-point for the optics, 53 empty bands, spin-polarised): 27 s on 16 vCPUs (AMD EPYC).", "Together these used 46 vCPU-minutes."]}}